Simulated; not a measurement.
{"film": "amorphous In–Ga–Zn oxide (In:Ga:Zn = 1:3:2)", "defect": "an oxygen vacancy", "method": "Plane-wave PAW DFT in VASP 6.6.1, with the potentials In_d, Ga_d_GW, Zn, O and H, at 450 eV, in a periodic amorphous cell of about 72 metal atoms, made self-consistent at the one k-point (¼, ¼, ¼). Each run begins with a rough one in PBEsol, which in a charged cell gives a BRMIX warning, as it starts from neutral atoms. Every run is a single point at a structure that r²SCAN relaxed in our DFT code, in a cell that a learned potential had quenched. A defect's structure is a minimum from a search about one site. It needn't be the lowest there, nor its charge the stable one. The cell has one defect for about 100 O, and a uniform background cancels any charge. Its O are matched to the perfect film's by the least movement, which also names any vacant site, and a distance from the defect is from the nearest of that site and its H. The O K edge is the absorption of X-rays by one O's 1s electron, in the dipole approximation, as the mean of three polarisations. The cell is made self-consistent, without spin, with a whole 1s electron or half of one taken from that O and from the cell, in the meta-GGA r²SCAN or LAK. With that density held, the empty levels are found at four special k-points. A line's energy is its level, plus the cost in total energy of the whole hole in the same functional, plus one constant for each method, which puts crystalline ZnO's highest peak at 537.6 eV, the median of seven published spectra, which span 1.1 eV. Lines are Gaussians, 1 eV wide at half height, and there are no vibrations or excitations of a second electron. Everything is for 528 to 548 eV. The edge is where the cross-section first reaches 0.25 Mb, the mean energy is weighted by it, and a peak is a maximum that stands out by 3% of the highest. An initial-state shift is the depth of r²SCAN's 1s level with no hole, less the mean in the perfect cell. For that, the levels of the half of the atoms that lie furthest from the defect are aligned with the perfect cell's. The O is the hydroxyl's, or at a vacancy the one within 4 Å whose level the vacancy changes most, up or down. It's compared with the O at the same site of the perfect film. A film's spectrum would be the mean over all its O. In, Ga and Zn count as bonded to O within 2.65, 2.35 and 2.5 Å, and to H within 2.45, 2.2 and 2.25, and H to O within 1.3.", "film's_making": "The film is modelled by 8 cubic, periodic and stoichiometric cells of 168 atoms, with no surface and no hydrogen of their own. A learned potential cooled each from a melt, at 10 K/ps from 1,900 to 700 K, at no pressure. r²SCAN relaxed the cells to zero pressure, though a cube keeps a shear stress of about 1 GPa, and aged them: it put a vacancy (neutral, and +2) or a proton at each O, or a hydride beside each metal atom, relaxed, undid that and relaxed again, and kept any form that was over 0.04 eV lower with no O–O or metal–metal bond. A wider search can still find lower ones. A sputtered or ALD film isn't made so, and its structure may differ.", "known_errors": "At three sites in r²SCAN with a whole hole, a 3×3×3 mesh in place of the four k-points changed the cross-section by 1% on average, and moved the edge and peaks by at most 0.1 eV, though a faint peak can come or go. No larger cell was tried, and no second code has repeated a spectrum.", "lab_check": "Six measured peaks of crystalline β-Ga₂O₃, In₂O₃ and Mg(OH)₂ were compared with our nearest ones. On the scale that we had fixed beforehand, from the highest peaks of ZnO and MgO, r²SCAN's with a whole hole were 1.0 eV off on average, or 30% of the peaks' spacing, which misses our bar of 15%. That matched different peaks of MgO, so after seeing the spectra we set the scale here on ZnO alone. On it the miss is 0.5 eV (15%) with a whole hole in either functional, which is no fresh test. Half a hole does as well on the oxides, but gives no separate first peak in the hydroxide. The heights weren't checked, and we found no measured spectrum of a film like these or of a defect.", "series": "O K edges: oxygen vacancies in amorphous In–Ga–Zn oxide (In:Ga:Zn = 1:3:2)", "cell": {"name": "cell 5, site 78", "atoms_with_no_defect": "In12 Ga36 Zn24 O96", "side_Å": 12.89, "film's_density_g/cm³": 5.48}, "charge": "0", "metals_about_the_vacant_site_in_the_perfect_film": "InGaZn2", "atoms_within_4_Å_of_the_defect_or_described_below,_by_their_numbers_in_this_cell,_xyz_in_Å": "the vacant site: 0.00 0.00 0.00; Ga 28: -0.63 1.25 0.45; Zn 61: -1.01 -0.89 -0.70; Zn 69: 1.26 -1.50 1.17; O 96: 0.69 2.22 -0.59; O 166: -0.04 -2.43 0.02; O 145: 2.39 0.14 1.18; In 2: 2.41 0.90 -0.78; O 88: -0.02 1.83 2.23; O 144: -0.47 -1.43 -2.59; O 155: 2.44 -1.08 -1.39; O 157: -1.87 2.53 -0.41; O 147: 0.39 -1.07 2.99; O 136: -2.99 -1.12 -0.48; Ga 35: 1.28 -1.94 -2.53; Zn 52: -1.58 -1.41 2.84; O 148: -2.86 0.01 2.28; Ga 40: 0.59 0.70 3.58; Ga 23: -0.67 3.27 -1.79; O 82: 2.53 -3.01 0.46; Zn 48: -1.48 -3.67 0.44", "O": "atom 145", "is": "the most changed O within 4 Å", "neighbours_(and_how_many_O_each_metal_has)": "Ga at 1.85 Å (4 O), Zn at 1.99 Å (4 O), In at 2.10 Å (5 O)", "from_the_defect_Å": 2.66, "in_the_perfect_film": "Ga at 1.82 Å (4 O), Zn at 2.04 Å (5 O), In at 2.11 Å (6 O)", "moved_from_there_Å": 0.11, "initial-state_shift_in_r²SCAN_eV": -0.02, "of_which_the_change_from_the_perfect_film_eV": 0.42, "absorption_in_the_perfect_film": {"cross-section_in_Mb_at_every_0.5_eV_from_528_eV": {"r²SCAN, whole hole": "0.00 0.00 0.00 0.00 0.00 0.01 0.04 0.12 0.28 0.53 0.78 0.91 0.88 0.77 0.74 0.75 0.81 0.92 0.96 0.90 0.86 0.74 0.58 0.48 0.43 0.41 0.43 0.45 0.39 0.33 0.34 0.38 0.39 0.38 0.39 0.37 0.36 0.39 0.44 0.44 0.40", "r²SCAN, half a hole": "0.00 0.00 0.00 0.00 0.01 0.03 0.08 0.16 0.28 0.45 0.65 0.80 0.84 0.78 0.75 0.78 0.89 1.07 1.15 1.12 1.07 0.93 0.80 0.69 0.59 0.56 0.59 0.55 0.46 0.42 0.44 0.47 0.47 0.46 0.43 0.41 0.43 0.48 0.50 0.47 0.41", "LAK, whole hole": "0.00 0.00 0.00 0.00 0.00 0.02 0.05 0.14 0.31 0.54 0.76 0.88 0.87 0.78 0.75 0.75 0.80 0.90 0.92 0.85 0.80 0.70 0.55 0.45 0.41 0.39 0.42 0.43 0.38 0.33 0.33 0.36 0.39 0.38 0.38 0.37 0.36 0.40 0.44 0.43 0.38"}, "peaks_in_eV_(and_Mb)": {"r²SCAN, whole hole": "533.6 (0.92), 536.9 (0.96), 541.4 (0.45), 543.9 (0.39), 547.2 (0.45)", "r²SCAN, half a hole": "533.9 (0.84), 536.9 (1.15), 543.8 (0.47), 546.8 (0.50)", "LAK, whole hole": "533.6 (0.89), 536.8 (0.93), 541.4 (0.43), 547.1 (0.45)"}, "edge_eV": {"r²SCAN, whole hole": 531.93, "r²SCAN, half a hole": 531.88, "LAK, whole hole": 531.86}, "mean_energy_eV": {"r²SCAN, whole hole": 538.62, "r²SCAN, half a hole": 538.91, "LAK, whole hole": 538.6}}, "absorption_with_the_defect": {"cross-section_in_Mb_at_every_0.5_eV_from_528_eV": {"r²SCAN, whole hole": "0.00 0.00 0.00 0.00 0.00 0.00 0.02 0.09 0.22 0.44 0.75 1.08 1.13 0.99 0.78 0.67 0.71 0.80 0.82 0.75 0.74 0.78 0.70 0.58 0.49 0.44 0.43 0.42 0.39 0.34 0.31 0.33 0.35 0.34 0.35 0.35 0.33 0.35 0.41 0.45 0.45", "r²SCAN, half a hole": "0.00 0.00 0.00 0.00 0.00 0.02 0.06 0.14 0.25 0.39 0.62 0.86 1.05 1.03 0.84 0.78 0.89 1.02 0.99 0.90 0.93 0.96 0.91 0.81 0.67 0.61 0.59 0.53 0.46 0.40 0.40 0.41 0.40 0.41 0.41 0.38 0.38 0.43 0.49 0.50 0.48", "LAK, whole hole": "0.00 0.00 0.00 0.00 0.00 0.01 0.03 0.10 0.23 0.46 0.77 1.05 1.08 0.97 0.76 0.67 0.72 0.80 0.79 0.71 0.72 0.75 0.66 0.55 0.46 0.42 0.42 0.41 0.38 0.33 0.31 0.32 0.34 0.34 0.35 0.35 0.33 0.35 0.40 0.44 0.44"}, "peaks_in_eV_(and_Mb)": {"r²SCAN, whole hole": "533.8 (1.14), 536.8 (0.83), 538.4 (0.78)", "r²SCAN, half a hole": "534.2 (1.08), 536.7 (1.03), 538.4 (0.97)", "LAK, whole hole": "533.8 (1.10), 536.7 (0.81), 538.4 (0.75)"}, "edge_eV": {"r²SCAN, whole hole": 532.09, "r²SCAN, half a hole": 531.98, "LAK, whole hole": 532.05}, "mean_energy_eV": {"r²SCAN, whole hole": 538.53, "r²SCAN, half a hole": 538.81, "LAK, whole hole": 538.51}}, "change_from_the_perfect_film_eV": {"edge": {"r²SCAN, whole hole": 0.16, "r²SCAN, half a hole": 0.11, "LAK, whole hole": 0.18}, "mean energy": {"r²SCAN, whole hole": -0.09, "r²SCAN, half a hole": -0.1, "LAK, whole hole": -0.09}}, "run_times": ["r²SCAN ground state, with core levels and field gradients, in VASP, 2 runs (167 to 168 atoms): 504 to 796 s each on 16 vCPUs (Intel Xeon).", "r²SCAN single point with a core hole, and its absorption at that density, in VASP, 2 runs (167 to 168 atoms): 1,388 to 1,638 s each on 16 vCPUs (AMD EPYC).", "r²SCAN single point with half a core hole, and its absorption at that density, in VASP, 2 runs (167 to 168 atoms): 2,210 to 2,499 s each on 16 vCPUs (AMD EPYC, Intel Xeon).", "LAK single point with a core hole, and its absorption at that density, in VASP, 2 runs (167 to 168 atoms): 1,503 to 3,231 s each on 16 vCPUs (AMD EPYC).", "LAK ground state, with core levels and field gradients, in VASP, 2 runs (167 to 168 atoms): 1,014 to 1,401 s each on 16 vCPUs (AMD EPYC, Intel Xeon)."]}